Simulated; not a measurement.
{"formula": "Ra2PtH4", "space_group": "I4/mmm", "property": "relaxed structure and formation energy", "method": {"name": "r²SCAN", "program": "our DFT code", "known_error": "On compounds other than oxides and halides in our tests, it missed measured formation enthalpies by 0.06 eV per atom and volumes by 1.6% on average."}, "notes": ["A learned potential took the relaxation's first steps, and DFT finished it. No distortion of lower symmetry was looked for, except any that an order of spins or orbitals brings, so the crystal may be unstable against one.", "The values with spin–orbit coupling rest on a further run, with no atom moved. All the others leave it out. In our tests on six compounds, our DFT code and VASP differed by 0.01 eV per atom on average in the coupling's effect on the formation energy.", "The hull is built from a list of measured and predicted phases of these elements, in the same method. Most of those were relaxed by a learned potential and then loosely by DFT, which in a few left the potential's cell as it was.", "In our tests the cohesive energies of 22 transition metals missed by 0.4 eV per atom on average, and a compound carries its elements' errors in proportion.", "The formation energy leaves out zero-point energy, which matters with so much hydrogen.", "A label such as H1 counts that element's sites, in the structure's order.", "The formation energy is relative to bcc Ra, fcc Pt and H₂ molecules.", "Our list of phases has no other structure of this formula, so none was compared.", "Nearly all the compounds of Ra from which the hull is built are copies of like elements' compounds, so a missing competing phase is likelier than usual.", "Radium has no stable isotope, so this crystal is radioactive.", "The gap in r²SCAN is typically 20 to 30% too narrow, by our tests.", "With spin–orbit coupling a gap in r²SCAN is usually too narrow, so it needn't be nearer the real one than the gap without."], "values": {"formation_energy_eV_per_atom": -0.615, "energy_above_hull_meV_per_atom": 0, "cohesive_energy_eV_per_atom": 3.18, "band_gap_eV": 2.13, "gap_is_direct": false, "least_direct_gap_eV": 2.19, "density_g_per_cm3": 8.11, "volume_Å3_per_atom": 19.05, "magnetic_order": "none", "formation_energy_with_spin_orbit_eV_per_atom": -0.603, "band_gap_with_spin_orbit_eV": 1.88, "least_direct_gap_with_spin_orbit_eV": 1.92, "dimensions_of_bonding": 3, "is_polar": false, "nearest_neighbours_Å": {"Pt–H": 1.66, "Ra–H": 2.7}, "neighbours": {"Ra": "8 H (4 at 2.70 and 4 at 3.02 Å)", "Pt": "2 H at 1.66 Å (180° apart)", "H1": "4 Ra at 2.70 Å", "H2": "1 Pt at 1.66 Å and 4 Ra at 3.02 Å"}, "shortest_distances_of_other_pairs_Å": {"Ra–Pt": 3.62}, "lowest_mixture_of_other_formulas": [{"formula": "Ra2PtH6", "space_group": "Cmce", "share_of_atoms": 0.643, "formation_energy_eV_per_atom": -0.608, "structure_is_by_analogy": true}, {"formula": "RaH2", "space_group": "Pnma", "share_of_atoms": 0.214, "formation_energy_eV_per_atom": -0.536, "structure_is_by_analogy": true}, {"formula": "RaPt", "space_group": "P6_3/mmc", "share_of_atoms": 0.143, "formation_energy_eV_per_atom": -0.762, "structure_is_by_analogy": true}], "energy_above_that_mixture_meV_per_atom": 0}, "structure": {"cell": {"a": 4.237, "c": 14.856}, "sites": [["Ra", "4e", 0, 0, 0.3628], ["Pt", "2a", 0, 0, 0], ["H", "4d", 0, 0.5, 0.25], ["H", "4e", 0, 0, 0.1114]], "relaxed_in": "r²SCAN", "before_relaxation": {"source": "a guess, made by putting other elements into another crystal's structure, with its cell estimated from like compounds, by learned potentials and a fit to DFT's volumes", "space_group": "I4/mmm", "cell": {"a": 4.308, "c": 15.055}, "sites": [["Ra", "4e", 0, 0, 0.3617], ["Pt", "2a", 0, 0, 0], ["H", "4d", 0, 0.5, 0.25], ["H", "4e", 0, 0, 0.1114]]}}, "notes_on_the_results": {"notes": ["Through its 8 H, Ra shares faces with 4 Ra, edges with 4 Ra, and corners with 4 Ra. That count leaves out Pt.", "The relaxed crystal is itself among the listed phases, one built by analogy with a form of Ba₂PtH₄.", "No moments survive from a start with parallel spins.", "The band gap is indirect, from a point near k = (0.45, 0, 0.97) to a point near k = (0.46, 0.23, 0.98). The least direct gap lies at a point near k = (0.53, 0.2, 0.05). Here k is in the reciprocal axes of the conventional cell."]}, "run_times": {"relaxation_and_ground_state": ["The learned potential PET-MAD, first guess at the structure, which DFT may not use (7 atoms): 11 s on 4 vCPUs (AMD EPYC).", "Our DFT code, r²SCAN single point, 3 runs (7 atoms): from 4 s (75 k-points) to 17 s (64 k-points, spin-polarised) on 4 vCPUs (Intel Xeon), summing to 34 s.", "Our DFT code, r²SCAN relaxation (7 atoms, 64 k-points, 7 steps): 36 s on 4 vCPUs (Intel Xeon).", "Our DFT code, r²SCAN single point with band energies, 4 runs (7 atoms, 64 k-points): from 7 s (bands at 15 k-points) to 12 s (bands at 54 k-points) on 4 vCPUs (Intel Xeon), summing to 36 s.", "Our DFT code, r²SCAN+SOC single point with band energies (7 atoms, 75 k-points, bands at 10 k-points): 25 s on 4 vCPUs (Intel Xeon).", "Our DFT code, r²SCAN+SOC single point with band energies (7 atoms, 75 k-points, with a search for the band edges over many further k-points): 54 s on 16 vCPUs (Intel Xeon).", "Together these used 24 vCPU-minutes."]}}